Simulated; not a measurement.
{"formula": "Pd3Cd2In", "space_group": "Cmmm", "property": "optical response and colour of a metal", "method": {"name": "r²SCAN", "program": "dft", "known_error": "In our tests on 21 metals, its reflectance near 633 nm missed the measured one by 4 percentage points in the median, but by 19 to 28 in copper, TiN and AuAl₂, and in an earlier test by 38 in VN."}, "notes": ["The spectrum is that of independent particles, without local fields or spin–orbit coupling. The free electrons' damping isn't calculated, but taken as 0.1 eV. The transitions between bands are smeared by 0.1 eV, and their lifetimes, which would smooth peaks and dips, are left out.", "A reflectance is a flat surface's at normal incidence, and the colour is that of its mirror reflection in daylight. They and ε are means over polarisations. The film is free-standing and has that mean ε, and the sunlight is AM1.5G. The sphere is far smaller than the wavelength, and a value for a range is a mean over photon energy.", "The lowest plasmon is taken as the first energy at which ε₁ rises through zero with an ε₂ under 2, or under 5 if that zero is sharp. The strongest peak of energy loss can lie far higher. Over 8 eV ε₁ often grazes zero, so the plasmon can be many eV wide, and another zero could have counted. Its energy hasn't been tested against measurement."], "structure": {"cell": {"a": 4.58, "b": 13.74, "c": 3.263}, "sites": [["Pd", "2a", 0, 0, 0], ["Pd", "4i", 0, 0.3382, 0], ["Cd", "4j", 0, 0.1703, 0.5], ["In", "2c", 0.5, 0, 0.5]], "relaxed_in": "r²SCAN", "starting_structure": "a calculated one from the Alexandria database"}, "values": {"unscreened_plasma_energy_of_free_electrons_eV": 7.37, "least_unscreened_plasma_energy_over_polarisations_eV": 7.32, "polarisation_of_plasmon_and_onset": "none, as they are those of the mean ε", "lowest_plasmon_eV": 10.48, "interband_onset_eV": null, "reflectance_percent": {"450 nm": 39, "550 nm": 50, "633 nm": 71, "650 nm": 75}, "permittivity_at_633_nm": {"ε1": -7.3, "ε2": 4.5}, "interband_ε2": {"0.5 eV": 44, "0.75 eV": 12, "1 eV": 5.3, "1.25 eV": 3.0, "1.5 eV": 2.1, "2 eV": 4.0, "3 eV": 6.2, "5 eV": 6.0}, "plasmonic_quality_−ε1/ε2_at_633_nm": 1.6, "colour_CIELAB": {"L*": 78, "a*": 9, "b*": 15, "C*": 18}, "sunlight_absorbed_by_an_opaque_piece_percent": 26, "daylight_through_a_10_nm_film_percent": 54, "width_of_hyperbolic_range_eV": 0.0, "absorption_of_a_small_sphere_in_water_um2_per_um3": {"400 to 700 nm": 37, "700 to 1350 nm": 2.0}, "mean_interband_ε2_from_800_to_2500_nm": 9.3}, "ground_state": {"method": "r²SCAN", "program": "dft", "energy_above_hull_meV_per_atom": 2, "magnetic_order": "none"}, "notes_on_the_results": {"notes": ["The free electrons' plasma energy is 7.37 eV (7.4 along a, 7.3 along b and 7.4 along c). The mean ε₁ first rises through zero at 3.13 eV, but with an ε₂ of 6.5 that is too damped to count as a plasmon. The lowest zero that is sharp, or has little loss, is the plasmon at 10.48 eV.", "Up to 8 eV, the mean ε₂ of the transitions between bands has a local peak of 7.9 at 4.1 eV. It is already over 1 at 0.3 eV, the lowest energy that is looked at, so no onset is given. A clear window, in which it stays under 1 just above the plasmon, is looked for only where the plasmon lies under 5 eV.", "The absorption of a small sphere of it in water has no strong, clear peak between 0.5 and 5 eV. The sphere's plasmon needs ε₁ near −3.5 and a small ε₂.", "From 4.16 eV to 4.78 eV, ε₁ is negative for one polarisation and positive for another, and that is the widest of several such stretches. But to count as hyperbolic it has to be larger in size than ε₂ in both, and no such range is 0.05 eV wide. Within that stretch it comes nearest at 4.28 eV, where ε is −0.68 + 7.6i along a, −0.68 + 7.6i along b and 0.59 + 6.9i along c."]}, "run_times": {"this_property": ["r²SCAN single point with independent-particle optics (6 atoms, 560 k-points, 140-point k-mesh for the optics, 102 bands, k·p interpolation between the k-points): 87 s on 4 vCPUs (Intel Xeon)."]}}